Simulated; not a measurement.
{"formula": "Tl2Fe(SO4)2·6H2O", "space_group": "P2_1/c", "property": "dielectric response", "method": {"name": "r²SCAN+U (U = 2.5 eV on Fe) finite displacements for the vibrations and the Born charges, by forces and Berry phases, and HSE06 perturbation theory for the electronic permittivity, at 0 K, in its magnetic order", "program": "dft", "known_error": "In our tests of this method on magnetic insulators in which HSE06 gave a value, most of them with a U, the electronic permittivity was typically 5% from the measured one (12 crystals, whose mean errors reached 10%), and the static one typically 7% (15, many measured at room temperature, whose mean errors reached 21%), but no tested crystal was molecular or hydrogen-bonded."}, "notes": ["Perturbation theory here doesn't take r²SCAN with spin, so the electronic permittivity is HSE06's, on the same structure.", "Harmonic stretches of bonds to H lie several per cent above the real ones.", "Any group that turns in the real crystal, and would add to the static permittivity, is held here in one orientation.", "The indices and the reflectance, at normal incidence, hold well below the gap and above the vibrations, and the polarisability is by Clausius and Mossotti's relation. A single permittivity is a mean over directions, and the single index and the reflectance follow from the mean electronic permittivity. The principal indices are listed lowest first, and the birefringence is their spread.", "Tensors have x along a and y in the plane of a and b, and a Born tensor is that of the atom at its site's listed position, with a row for each direction of the field. An element's sites are numbered in the structure's order.", "The listed frequencies are harmonic, at Γ and transverse, with each degenerate set given once. Stability away from Γ wasn't calculated.", "The values leave out spin–orbit coupling.", "The remaining notes are on the crystal's structure and ground state.", "In our tests on oxides, the gap in r²SCAN with a U missed measured ones by 0.5 eV on average, and was about as often too wide as too narrow.", "With spin–orbit coupling a gap in r²SCAN+U is usually too narrow, so it needn't be nearer the real one than the gap without.", "r²SCAN+U can choose the wrong magnetic order, or give one to a crystal that really has none."], "caution": "The crystal's structure or ground state is in some doubt; see the notes after the results.", "values": {"static_permittivity": 8.51, "electronic_permittivity": 2.54, "ionic_permittivity": 5.97, "refractive_index": 1.59, "principal_refractive_indices": [1.58, 1.598, 1.603], "birefringence": 0.022, "reflectance_below_the_gap": 0.052, "electronic_polarisability_Å3_per_formula_unit": 27.7, "static_permittivity_tensor": [[8.6, 0, -0.09], [0, 9.51, 0], [-0.09, 0, 7.42]], "electronic_permittivity_tensor": [[2.56, 0, -0.03], [0, 2.55, 0], [-0.03, 0, 2.51]], "born_charges_e": [{"site": "Tl", "mean": 1.68, "tensor": [[1.67, 0.02, -0.03], [0.02, 1.83, 0.11], [-0.09, 0.09, 1.53]]}, {"site": "Fe", "mean": 2.21, "tensor": [[2.14, -0.12, 0.02], [-0.27, 2.25, 0], [-0.06, -0.06, 2.25]]}, {"site": "H1", "mean": 0.62, "tensor": [[0.43, 0.31, -0.1], [0.16, 1.08, -0.26], [-0.09, -0.3, 0.35]]}, {"site": "H2", "mean": 0.66, "tensor": [[0.49, -0.08, 0.19], [-0.05, 0.28, -0.11], [0.23, -0.24, 1.21]]}, {"site": "H3", "mean": 0.58, "tensor": [[0.8, -0.15, -0.42], [-0.08, 0.36, 0.04], [-0.36, 0.08, 0.57]]}, {"site": "H4", "mean": 0.62, "tensor": [[1.05, -0.15, 0.26], [-0.06, 0.42, -0.04], [0.38, -0.09, 0.4]]}, {"site": "H5", "mean": 0.68, "tensor": [[0.31, 0.1, 0.08], [0.11, 1.28, 0.34], [0.07, 0.3, 0.46]]}, {"site": "H6", "mean": 0.66, "tensor": [[0.5, -0.08, -0.32], [-0.04, 0.31, -0.03], [-0.37, 0.04, 1.18]]}, {"site": "S", "mean": 3.49, "tensor": [[3.9, -0.01, -0.18], [-0.06, 3.52, -0.23], [0.14, -0.03, 3.04]]}, {"site": "O1", "mean": -1.23, "tensor": [[-1.08, -0.01, 0.24], [-0.05, -1.18, 0], [0.21, -0.04, -1.44]]}, {"site": "O2", "mean": -1.66, "tensor": [[-2.58, 0.49, 0.16], [0.49, -1.28, -0.09], [0.06, -0.11, -1.11]]}, {"site": "O3", "mean": -1.15, "tensor": [[-1.32, -0.05, -0.03], [-0.11, -1.17, -0.15], [-0.11, -0.13, -0.97]]}, {"site": "O4", "mean": -1.54, "tensor": [[-1.16, 0.03, 0.1], [0.01, -1.43, -0.4], [-0.05, -0.39, -2.03]]}, {"site": "O5", "mean": -1.22, "tensor": [[-1.15, -0.13, 0.09], [-0.2, -1.26, -0.17], [0.18, -0.22, -1.25]]}, {"site": "O6", "mean": -1.66, "tensor": [[-1.29, 0.12, -0.23], [0.18, -1.74, 0.53], [-0.3, 0.44, -1.95]]}, {"site": "O7", "mean": -1.63, "tensor": [[-1.64, -0.62, 0.16], [-0.51, -2.14, -0.02], [0.11, -0.02, -1.13]]}], "infrared_active_frequencies_cm-1": [28, 35, 37, 46, 47, 51, 53, 62, 76, 79, 85, 94, 106, 110, 115, 123, 138, 141, 142, 145, 148, 164, 166, 171, 174, 190, 191, 220, 220, 238, 247, 256, 261, 338, 343, 349, 350, 421, 422, 426, 432, 457, 466, 566, 576, 588, 593, 601, 601, 605, 610, 623, 628, 669, 676, 750, 754, 794, 796, 803, 814, 859, 860, 872, 877, 900, 904, 972, 972, 1064, 1067, 1082, 1085, 1115, 1119, 1636, 1637, 1660, 1661, 1677, 1679, 3307, 3309, 3326, 3329, 3379, 3381, 3395, 3398, 3430, 3439, 3501, 3504], "permittivity_that_each_adds": [0.09, 0.31, 0.15, 0.01, 0.4, 0.58, 1.15, 0.59, 0.04, 0.26, 0.08, 0.03, 0.0, 0.07, 0.29, 0.05, 0.2, 0.18, 0.04, 0.17, 0.02, 0.02, 0.04, 0.03, 0.08, 0.01, 0.04, 0.0, 0.1, 0.0, 0.02, 0.12, 0.03, 0.02, 0.03, 0.01, 0.02, 0.02, 0.0, 0.0, 0.02, 0.0, 0.0, 0.02, 0.0, 0.0, 0.03, 0.01, 0.04, 0.0, 0.0, 0.02, 0.02, 0.03, 0.01, 0.0, 0.04, 0.0, 0.02, 0.0, 0.04, 0.01, 0.0, 0.02, 0.0, 0.0, 0.0, 0.0, 0.0, 0.01, 0.1, 0.04, 0.06, 0.03, 0.01, 0.0, 0.0, 0.0, 0.0, 0.0, 0.0, 0.01, 0.0, 0.02, 0.0, 0.01, 0.0, 0.0, 0.01, 0.01, 0.0, 0.01, 0.0], "other_optical_frequencies_cm-1": [27, 32, 32, 35, 41, 47, 62, 68, 76, 79, 83, 89, 101, 106, 116, 121, 125, 128, 144, 148, 165, 169, 171, 177, 210, 210, 230, 247, 260, 264, 297, 298, 314, 319, 396, 398, 431, 436, 453, 468, 574, 574, 582, 589, 601, 603, 612, 617, 639, 640, 653, 661, 741, 748, 793, 802, 811, 813, 847, 853, 866, 868, 879, 897, 973, 973, 1056, 1061, 1068, 1087, 1115, 1136, 1634, 1637, 1659, 1662, 1673, 1679, 3307, 3324, 3332, 3334, 3375, 3376, 3391, 3428, 3439, 3452, 3503, 3508], "highest_polar_longitudinal_frequency_cm-1": 3531}, "measured": ["Measured: refractive index 1.5929 (Tutton's salt, at 589 nm, least principal value).", "Measured: refractive index 1.6093 (at 589 nm, middle principal value).", "Measured: size of the birefringence 0.0233 (monoclinic Tutton's salt, single crystal, at 589 nm)."], "structure": {"cell": {"a": 6.247, "b": 12.364, "c": 9.183, "beta": 105.56}, "sites": [["Tl", "4e", 0.3465, 0.15, 0.6324], ["Fe", "2a", 0, 0, 0], ["H", "4e", 0.0089, 0.6904, 0.6515], ["H", "4e", 0.0759, 0.5997, 0.7759], ["H", "4e", 0.0992, 0.1264, 0.2523], ["H", "4e", 0.3264, 0.0957, 0.2184], ["H", "4e", 0.3255, 0.6463, 0.5258], ["H", "4e", 0.3386, 0.5625, 0.4008], ["S", "4e", 0.2661, 0.6341, 0.0928], ["O", "4e", 0.0197, 0.115, 0.8261], ["O", "4e", 0.0521, 0.673, 0.1159], ["O", "4e", 0.1714, 0.116, 0.1712], ["O", "4e", 0.226, 0.5671, 0.955], ["O", "4e", 0.3002, 0.5697, 0.4972], ["O", "4e", 0.3857, 0.5671, 0.2245], ["O", "4e", 0.4084, 0.7282, 0.0814]], "relaxed_in": "r²SCAN+U (U = 2.5 eV on Fe)", "starting_structure": "a calculated one from the Materials Project"}, "ground_state": {"method": "r²SCAN+U", "program": "dft", "energy_above_hull_meV_per_atom": 0, "magnetic_order": "ferromagnetic", "kind_of_order_is_decided_in_this_method": false}, "notes_on_the_results": {"notes": ["Of the 5.97 that the ions add to the mean permittivity, 1.15 comes from the vibration at 53 cm⁻¹ (kinetic energy 43% Tl, 37% O and 11% Fe), 0.59 from that at 62 cm⁻¹ (41% Tl, 37% O and 13% Fe) and 0.58 from that at 51 cm⁻¹ (47% O, 28% Tl, 12% Fe and 10% S). The lowest vibration that adds 0.1 or more is at 35 cm⁻¹ (78% Tl and 13% O), and adds 0.31. The polar vibrations' mean frequency, weighted by what each adds and taken over inverse squares, is 63 cm⁻¹. That leaves out those under 35 cm⁻¹, which together add only 0.09.", "The lowest optical vibration's kinetic energy is 85% Tl and 11% O, and the highest one's 94% H.", "The structure's symmetry forbids piezoelectricity.", "For comparison, the crystal was relaxed again and calculated wholly in PBEsol, with a U of 3.5 eV on Fe. Its volume there is 1.1% smaller. Its gap on the k-mesh is then 3.27 eV. That gives a mean electronic permittivity of 2.79 and a static one of 9.53, with the lowest vibration at 25 cm⁻¹. That relaxation, and any run in PBEsol with phonons or Berry phases, count in this record's times, but not in its values.", "The remaining notes are on the crystal's structure and ground state.", "The magnetic order is undecided, since the lowest states are too close to rank with confidence.", "The ground state's band edges weren't searched for again with spin–orbit coupling, so its gap with that may be too wide."]}, "run_times": {"this_property": ["r²SCAN+U finite-difference Γ-point phonons with their ground state (62 atoms, 12 k-points, spin-polarised): 74 min on 16 vCPUs (Intel Xeon).", "r²SCAN+U single point with Berry-phase polarisation, 94 runs (62 atoms, 24 k-points, spin-polarised): 44 s to 2.5 min each on 16 vCPUs, summing to 2.3 h.", "HSE06 single point (62 atoms, 6 k-points, spin-polarised): 14 min on 16 vCPUs (Intel Xeon).", "HSE06 DFPT permittivity and Born charges with their ground state (62 atoms, 6 k-points, further k-points of its own for the field's response, spin-polarised): 12 min on 32 vCPUs (Intel Xeon).", "PBEsol+U single point, 2 runs (62 atoms, 12 k-points, spin-polarised): 26 to 29 s each on 16 vCPUs (Intel Xeon).", "PBEsol+U search for the lowest filling of the orbitals (62 atoms, 6 k-points, spin-polarised, light settings): 5.4 min on 4 vCPUs (Intel Xeon).", "PBEsol+U relaxation, 2 runs (62 atoms, spin-polarised): 52 s (12 k-points, 10 steps) and 58 s (63 k-points, 2 steps) on 16 vCPUs.", "PBEsol+U single point with band energies, 2 runs (62 atoms, 63 k-points, spin-polarised): 55 s (bands at 70 k-points) and 70 s (bands at 26 k-points) on 16 vCPUs.", "PBEsol+U DFPT Γ-point phonons, permittivity and Born charges with their ground state (62 atoms, 20 k-points, spin-polarised): 3.4 h on 16 vCPUs (Intel Xeon).", "Together these used 123 vCPU-hours."]}}